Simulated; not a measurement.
{"material": "amorphous SiO₂/largely crystalline HfO₂ with an oxide layer of 75% Eu and 25% U", "family": "dipole layers between amorphous silica and largely crystalline hafnia", "design": {"dopant": "Eu", "codopant": "U", "share": 25}, "added_cations_1e14_per_cm2": {"Eu": 5.44, "U": 1.81}, "method": "Learned potentials made this structure. NEP89 quenched the two films, and PET-MAD relaxed them, and then, with every mass set to 25 u, melted the middle of the stack at 5000 K, held it at 3200 K for 4.5 ps, cooled it to 1400 K in 9 ps and then to 100 K, and relaxed it. r²SCAN in VASP at 420 eV (PAW, Γ point, dipole correction) then relaxed it for up to 12 steps, towards 0.12 eV/Å. Atoms tagged 0 stayed where the potentials put them, and those tagged 2 moved as one body. A threshold shift is the vacuum step of a blank, which is the same stack with a layer of HfO₂, less this stack's. The learned potential is poor for open 4f shells, so it melted Y in place of Eu, and only the DFT relaxation tells the two apart. There Eu is trivalent, with its 4f electrons held in the core, so their levels are left out of the gap. Our DFT code has no PAW file of Eu, Gd or Yb with 4f in the core, so VASP calculated these cells. The undoped ones are our DFT code's.", "check_against_measurements": "This method missed its check: for six elements, differences between mean shifts were 0.32 V off, where 0.25 was allowed and predicting no change gives 0.44. That supports a large change's direction, and not its size. The other quantities are unchecked. No measured shift was compared for Eu. No measured shift was compared for U.", "limits": "There is no silicon channel, gate metal or fixed charge, and the layer was put at the interface by hand. The potentials have no explicit long-range electrostatics. PET-MAD's energies favour large dipoles more than r²SCAN's do, so it probably exaggerates differences between layers. The slab's free faces can set its gap. The melt's height is fixed by an assumed volume for each oxide, which the added thickness mostly repeats.", "note": "This is one small glass. Its step scatters from glass to glass by 0.6 to 1.2 V, depending on the layer, so only the mean of many is a prediction. A state's shares are of its weight inside VASP's PAW spheres, and another division would give other shares.", "zero_of_the_shifts": "The blank only adds HfO₂ to HfO₂, which should shift nothing, yet its vacuum step lies 0.26 ± 0.05 V from that of the stack with no layer, for an unknown cause. So the zero of these shifts is unsure by about that much, and those from the blank were mostly more negative than the measured ones.", "threshold_shift_of_all_cells_V": {"mean": -0.337, "standard_error": 0.071, "cells": 123, "mean_from_the_stack_with_no_layer": -0.099}, "r2SCAN": {"vacuum_step_hafnia_less_silica_eV": -3.045, "slab_gap_eV": 1.311, "highest_filled_state_shares": {"O": 0.94, "Si": 0.0, "Hf": 0.0, "Eu": 0.04, "U": 0.02}, "lowest_empty_state_shares": {"O": 0.01, "Si": 0.0, "Hf": 0.0, "Eu": 0.0, "U": 0.99}, "threshold_shift_V": 1.042, "largest_force_left_eV_per_angstrom": 0.089, "dopants": {"Eu": {"effective_coordination_number": 5.67, "oxygen_bond_angstrom": 2.329, "share_of_its_oxygens_on_Si": 0.58, "share_of_its_oxygens_on_Hf": 0.48}, "U": {"effective_coordination_number": 5.05, "oxygen_bond_angstrom": 2.035, "share_of_its_oxygens_on_Si": 0.67, "share_of_its_oxygens_on_Hf": 0.0}}, "Si_O_Si_bridges": 35, "oxygens_on_one_Si": 26, "O_O_bonds": 0}, "structure_from_the_learned_potentials": {"cell_angstrom": [10.5, 10.5, 31.0], "elements": "O O Si O Si Si Si O O O O Si O O O O O O O Si O Si O Si O Si Si O O Si O Si O O O O O Si O O Si O Si Si O O Si O O O O Si Si O O O Si O Si O O O O O O O O Si O Si Si O Hf O O Hf O Hf O O Hf O Hf O O O O O Hf Hf O O Hf O O O O Hf O O Hf O O O O O O O Hf Hf O O O O Hf O Hf O Hf Hf O O Hf Hf Hf O O Hf O O Hf O Hf O O O O Hf O Hf O O O O Eu O Eu O O O U O O O Eu O O O O O Eu O U Eu Eu O O", "tags": "01110001101101101001010101101101101111000100010111111011000110001001110122111111122221211221121121211211112212212122222112221121222221112211212111111111111111111111111", "positions_angstrom": [[1.367, 3.552, 9.521], [7.97, 2.032, 14.212], [6.986, 4.729, 10.008], [5.305, 3.029, 14.137], [2.68, 0.043, 7.725], [1.785, 3.06, 8.024], [7.221, 2.867, 6.409], [4.748, 7.381, 21.842], [7.539, 8.06, 11.416], [1.906, 1.447, 7.957], [4.369, 9.449, 13.464], [0.137, 6.302, 12.289], [5.672, 4.278, 9.112], [9.135, 10.059, 11.444], [2.645, 7.337, 13.438], [3.459, 10.0, 9.071], [10.278, 2.123, 13.36], [0.466, 3.497, 7.099], [2.461, 7.602, 9.051], [1.231, 3.63, 19.967], [6.526, 1.433, 6.008], [9.705, 5.773, 14.977], [8.234, 2.994, 7.761], [7.639, 9.641, 11.039], [9.153, 5.465, 7.032], [3.86, 8.028, 12.742], [5.947, 9.892, 13.376], [6.089, 9.77, 7.242], [6.48, 10.397, 11.925], [3.271, 7.206, 18.729], [8.081, 5.749, 9.35], [0.142, 9.42, 11.392], [1.731, 2.52, 11.836], [5.876, 3.805, 6.622], [1.166, 2.531, 21.194], [0.255, 7.885, 11.94], [6.248, 5.704, 11.119], [1.926, 3.915, 11.019], [10.291, 7.312, 8.345], [7.688, 7.738, 7.82], [4.943, 3.433, 7.933], [8.606, 2.331, 21.327], [8.811, 6.591, 8.152], [9.366, 3.856, 6.879], [3.839, 0.305, 6.578], [3.697, 8.419, 11.187], [5.399, 0.698, 6.974], [3.472, 4.264, 11.182], [10.471, 8.65, 17.779], [1.07, 0.461, 17.122], [0.435, 6.09, 13.9], [9.411, 2.694, 14.569], [6.454, 2.046, 14.706], [5.242, 8.067, 9.032], [7.202, 3.443, 10.936], [1.0, 5.21, 11.481], [3.756, 8.474, 9.603], [8.5, 3.417, 5.49], [6.584, 8.789, 8.409], [2.123, 1.435, 14.257], [9.176, 4.291, 14.63], [1.533, 9.385, 7.429], [3.312, 3.668, 7.722], [7.314, 9.8, 9.458], [5.886, 0.566, 14.476], [0.505, 9.265, 9.822], [5.182, 1.82, 8.165], [0.634, 9.492, 16.522], [6.487, 2.53, 16.243], [1.2, 1.466, 12.934], [1.046, 8.33, 8.608], [1.041, 10.484, 12.227], [8.399, 9.674, 23.976], [4.901, 0.61, 25.503], [9.986, 0.348, 19.7], [10.105, 6.301, 21.592], [9.848, 7.706, 20.273], [5.162, 4.204, 16.053], [7.921, 8.002, 17.854], [8.376, 2.654, 18.448], [10.138, 1.0, 21.542], [10.146, 5.542, 23.694], [1.394, 4.423, 23.98], [3.149, 0.286, 23.691], [3.147, 5.534, 23.685], [0.116, 5.868, 16.302], [10.149, 0.292, 23.683], [4.35, 7.688, 15.721], [3.028, 1.384, 21.78], [6.649, 7.01, 25.076], [1.397, 0.608, 25.504], [3.683, 2.119, 20.142], [6.393, 6.435, 21.603], [1.394, 3.051, 25.454], [4.882, 0.495, 21.959], [6.318, 2.552, 20.151], [4.894, 3.052, 25.458], [9.925, 1.491, 17.868], [3.146, 3.008, 23.498], [4.78, 4.746, 21.828], [6.805, 1.006, 21.43], [8.396, 5.862, 25.51], [8.469, 0.108, 17.593], [1.487, 0.055, 21.908], [8.378, 5.273, 21.849], [4.459, 6.19, 19.326], [10.147, 8.265, 23.497], [6.648, 8.263, 23.493], [8.184, 3.881, 19.969], [10.148, 7.012, 25.082], [4.898, 5.861, 25.499], [6.967, 10.423, 19.798], [10.149, 3.016, 23.496], [8.48, 10.214, 21.895], [3.149, 7.007, 25.073], [3.148, 8.26, 23.489], [10.149, 1.759, 25.078], [6.65, 0.291, 23.686], [6.649, 1.757, 25.081], [3.226, 6.203, 21.399], [7.165, 7.64, 20.277], [8.399, 0.609, 25.504], [1.398, 9.674, 23.975], [3.148, 1.757, 25.082], [6.833, 6.458, 18.457], [2.612, 4.498, 20.089], [8.397, 8.304, 25.45], [4.644, 3.842, 19.774], [4.897, 8.302, 25.447], [8.4, 3.05, 25.452], [4.897, 4.419, 23.979], [6.649, 5.538, 23.688], [8.398, 4.426, 23.982], [3.901, 8.599, 18.245], [6.531, 5.149, 13.804], [6.047, 9.85, 16.813], [1.4, 8.302, 25.448], [4.899, 9.673, 23.976], [10.047, 9.611, 15.356], [8.601, 9.202, 19.343], [1.4, 5.861, 25.505], [8.544, 5.459, 18.626], [6.643, 3.012, 23.501], [10.456, 4.726, 20.179], [5.349, 3.898, 12.079], [2.318, 6.482, 17.645], [2.154, 2.278, 16.162], [8.535, 6.874, 14.887], [6.053, 5.766, 16.793], [9.049, 5.94, 12.222], [7.176, 6.656, 12.833], [6.493, 5.033, 20.006], [1.397, 5.717, 22.131], [2.008, 8.779, 15.987], [6.477, 1.258, 18.044], [3.212, 4.36, 15.67], [10.135, 2.343, 15.993], [6.956, 8.794, 13.977], [4.759, 3.437, 17.867], [2.272, 7.34, 20.041], [2.256, 6.474, 15.376], [5.18, 7.119, 12.912], [4.128, 9.457, 16.246], [0.151, 6.565, 18.343], [8.098, 8.947, 15.869], [3.825, 0.821, 16.701], [0.945, 2.904, 18.546]]}, "structure_after_r2SCAN": {"cell_angstrom": [10.5, 10.5, 31.0], "elements": "O O Si O Si Si Si O O O O Si O O O O O O O Si O Si O Si O Si Si O O Si O Si O O O O O Si O O Si O Si Si O O Si O O O O Si Si O O O Si O Si O O O O O O O O Si O Si Si O Hf O O Hf O Hf O O Hf O Hf O O O O O Hf Hf O O Hf O O O O Hf O O Hf O O O O O O O Hf Hf O O O O Hf O Hf O Hf Hf O O Hf Hf Hf O O Hf O O Hf O Hf O O O O Hf O Hf O O O O Eu O Eu O O O U O O O Eu O O O O O Eu O U Eu Eu O O", "tags": "01110001101101101001010101101101101111000100010111111011000110001001110122111111122221211221121121211211112212212122222112221121222221112211212111111111111111111111111", "positions_angstrom": [[1.367, 3.552, 9.521], [7.927, 1.903, 14.27], [7.012, 4.692, 9.987], [5.278, 2.888, 14.215], [2.68, 0.043, 7.725], [1.785, 3.06, 8.024], [7.221, 2.867, 6.409], [4.542, 7.204, 21.985], [7.417, 8.036, 11.412], [1.906, 1.447, 7.957], [4.333, 9.393, 13.501], [0.064, 6.266, 12.28], [5.672, 4.278, 9.112], [9.099, 10.009, 11.46], [2.541, 7.375, 13.456], [3.459, 10.0, 9.071], [10.257, 2.017, 13.441], [0.466, 3.497, 7.099], [2.461, 7.602, 9.051], [1.03, 3.444, 20.105], [6.526, 1.433, 6.008], [9.626, 5.653, 14.965], [8.234, 2.994, 7.761], [7.597, 9.611, 11.051], [9.153, 5.465, 7.032], [3.785, 8.002, 12.741], [5.909, 9.816, 13.418], [6.089, 9.77, 7.242], [6.463, 10.382, 11.993], [3.125, 7.011, 18.821], [8.081, 5.749, 9.35], [0.111, 9.387, 11.386], [1.662, 2.506, 11.877], [5.876, 3.805, 6.622], [0.977, 2.32, 21.312], [0.193, 7.846, 11.931], [6.258, 5.622, 11.146], [1.885, 3.889, 11.035], [10.291, 7.312, 8.345], [7.688, 7.738, 7.82], [4.943, 3.433, 7.933], [8.412, 2.147, 21.458], [8.811, 6.591, 8.152], [9.366, 3.856, 6.879], [3.839, 0.305, 6.578], [3.677, 8.442, 11.195], [5.399, 0.698, 6.974], [3.436, 4.215, 11.215], [10.38, 8.5, 17.876], [0.946, 0.329, 17.283], [0.348, 6.013, 13.899], [9.363, 2.563, 14.632], [6.425, 1.918, 14.792], [5.242, 8.067, 9.032], [7.26, 3.387, 10.881], [0.962, 5.185, 11.499], [3.756, 8.474, 9.603], [8.5, 3.417, 5.49], [6.584, 8.789, 8.409], [2.1, 1.358, 14.292], [9.132, 4.157, 14.659], [1.533, 9.385, 7.429], [3.312, 3.668, 7.722], [7.314, 9.8, 9.458], [5.908, 0.411, 14.613], [0.505, 9.265, 9.822], [5.182, 1.82, 8.165], [0.555, 9.365, 16.653], [6.446, 2.412, 16.329], [1.18, 1.408, 12.955], [1.046, 8.33, 8.608], [1.019, 10.439, 12.235], [8.185, 9.662, 24.1], [4.687, 0.597, 25.627], [9.789, 0.171, 19.806], [9.894, 6.108, 21.678], [9.639, 7.54, 20.398], [5.108, 4.055, 16.121], [7.868, 7.771, 17.967], [8.201, 2.445, 18.607], [9.938, 0.818, 21.635], [9.933, 5.53, 23.818], [1.181, 4.41, 24.104], [2.935, 0.274, 23.815], [2.934, 5.521, 23.809], [0.015, 5.736, 16.31], [9.935, 0.279, 23.807], [4.274, 7.502, 15.754], [2.828, 1.194, 21.857], [6.435, 6.997, 25.2], [1.183, 0.596, 25.628], [3.509, 1.975, 20.263], [6.172, 6.256, 21.679], [1.18, 3.038, 25.578], [4.677, 0.298, 22.073], [6.114, 2.387, 20.296], [4.68, 3.039, 25.582], [9.743, 1.332, 17.952], [2.933, 2.995, 23.622], [4.582, 4.615, 21.938], [6.612, 0.832, 21.526], [8.182, 5.849, 25.634], [8.318, -0.073, 17.696], [1.279, -0.124, 22.042], [8.149, 5.141, 21.987], [4.277, 5.978, 19.467], [9.934, 8.252, 23.621], [6.434, 8.25, 23.617], [7.99, 3.676, 20.095], [9.935, 7.0, 25.206], [4.684, 5.848, 25.623], [6.81, 10.259, 19.91], [9.935, 3.003, 23.62], [8.277, 10.087, 22.039], [2.935, 6.994, 25.197], [2.934, 8.247, 23.613], [9.936, 1.746, 25.202], [6.436, 0.278, 23.81], [6.435, 1.744, 25.205], [3.026, 6.042, 21.511], [6.95, 7.462, 20.353], [8.185, 0.596, 25.628], [1.184, 9.661, 24.099], [2.935, 1.744, 25.206], [6.722, 6.271, 18.567], [2.411, 4.315, 20.212], [8.184, 8.291, 25.574], [4.465, 3.701, 19.862], [4.684, 8.289, 25.571], [8.186, 3.038, 25.576], [4.684, 4.406, 24.103], [6.435, 5.525, 23.812], [8.185, 4.413, 24.106], [3.806, 8.38, 18.324], [6.427, 5.063, 13.823], [5.922, 9.568, 16.927], [1.186, 8.29, 25.572], [4.686, 9.66, 24.099], [10.005, 9.493, 15.456], [8.426, 9.038, 19.434], [1.186, 5.848, 25.629], [8.379, 5.226, 18.754], [6.429, 2.999, 23.625], [10.233, 4.502, 20.362], [5.355, 3.72, 12.057], [2.199, 6.28, 17.724], [2.086, 2.134, 16.268], [8.435, 6.728, 14.901], [5.944, 5.61, 16.901], [8.972, 5.903, 12.228], [7.077, 6.604, 12.849], [6.313, 4.85, 20.104], [1.192, 5.556, 22.23], [1.948, 8.665, 16.127], [6.174, 1.095, 18.133], [3.187, 4.216, 15.729], [10.008, 2.19, 16.093], [6.881, 8.663, 13.978], [4.662, 3.275, 17.962], [2.118, 7.169, 20.127], [2.19, 6.327, 15.378], [5.067, 7.032, 12.897], [4.036, 9.266, 16.33], [-0.008, 6.376, 18.403], [8.023, 8.78, 15.936], [3.81, 0.649, 16.887], [0.723, 2.743, 18.68]]}, "run_times": ["melt and quench of 2 cells with the learned potential PET-MAD, 64 runs (167 atoms): 3,577 to 6,317 s each on 4 vCPUs (AMD EPYC, Intel Xeon).", "r²SCAN relaxation in VASP, 128 runs (167 atoms): 1,064 to 16,756 s each on 16 vCPUs (AMD EPYC, Intel Xeon).", "HSE06 single point in VASP, 4 runs (167 atoms): 1,799 to 2,546 s each on 16 vCPUs (AMD EPYC)."]}